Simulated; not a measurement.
{"material": "amorphous SiO₂/largely crystalline HfO₂ with an oxide layer of 75% B and 25% Sm", "family": "dipole layers between amorphous silica and largely crystalline hafnia", "design": {"dopant": "Sm", "codopant": "B", "share": 75}, "added_cations_1e14_per_cm2": {"B": 5.44, "Sm": 1.81}, "method": "Learned potentials made this structure. NEP89 quenched the two films, and PET-MAD relaxed them, and then, with every mass set to 25 u, melted the middle of the stack at 5000 K, held it at 3200 K for 4.5 ps, cooled it to 1400 K in 9 ps and then to 100 K, and relaxed it. r²SCAN in our DFT code at 500 eV (PAW, Γ point, dipole correction) then relaxed it for up to 12 steps, towards 0.12 eV/Å. Atoms tagged 0 stayed where the potentials put them, and those tagged 2 moved as one body. The undoped stacks' and crystalline oxides' values were calculated beforehand in our DFT code, with the same PAW files. A threshold shift is the vacuum step of a blank, which is the same stack with a layer of HfO₂, less this stack's. The learned potential is poor for open 4f shells, so it melted Y in place of Sm, and only the DFT relaxation tells the two apart. There Sm is trivalent, with its 4f electrons held in the core, so their levels are left out of the gap.", "check_against_measurements": "This method missed its check: for six elements, differences between mean shifts were 0.32 V off, where 0.25 was allowed and predicting no change gives 0.44. That supports a large change's direction, and not its size. The other quantities are unchecked. No measured shift was compared for B. No measured shift was compared for Sm.", "limits": "There is no silicon channel, gate metal or fixed charge, and the layer was put at the interface by hand. The potentials have no explicit long-range electrostatics. PET-MAD's energies favour large dipoles more than r²SCAN's do, so it probably exaggerates differences between layers. The slab's free faces can set its gap. The melt's height is fixed by an assumed volume for each oxide, which the added thickness mostly repeats.", "note": "This is one small glass. Its step scatters from glass to glass by 0.6 to 1.2 V, depending on the layer, so only the mean of many is a prediction. A state's shares are as our DFT code divides it among the atoms, and another division would give other shares.", "caution": "Some of these results are doubtful; see the notes after them.", "zero_of_the_shifts": "The blank only adds HfO₂ to HfO₂, which should shift nothing, yet its vacuum step lies 0.26 ± 0.05 V from that of the stack with no layer, for an unknown cause. So the zero of these shifts is unsure by about that much, and those from the blank were mostly more negative than the measured ones. This layer's mean shift is negative from the blank and positive from the stack with no layer, so the calculation doesn't show which way it moves a threshold.", "threshold_shift_of_all_cells_V": {"mean": -0.208, "standard_error": 0.078, "cells": 127, "mean_from_the_stack_with_no_layer": 0.052}, "r2SCAN": {"vacuum_step_hafnia_less_silica_eV": -0.279, "slab_gap_eV": 4.143, "highest_filled_state_shares": {"O": 0.96, "Si": 0.0, "Hf": 0.04, "B": 0.0, "Sm": 0.0}, "lowest_empty_state_shares": {"O": 0.58, "Si": 0.03, "Hf": 0.25, "B": 0.02, "Sm": 0.11}, "threshold_shift_V": -0.671, "largest_force_left_eV_per_angstrom": 0.071, "dopants": {"B": {"effective_coordination_number": 2.92, "oxygen_bond_angstrom": 1.371, "share_of_its_oxygens_on_Si": 0.25, "share_of_its_oxygens_on_Hf": 0.56}, "Sm": {"effective_coordination_number": 4.44, "oxygen_bond_angstrom": 2.276, "share_of_its_oxygens_on_Si": 0.33, "share_of_its_oxygens_on_Hf": 0.56}}, "Si_O_Si_bridges": 45, "oxygens_on_one_Si": 6, "O_O_bonds": 0}, "structure_from_the_learned_potentials": {"cell_angstrom": [10.5, 10.5, 29.0], "elements": "O O O O Si O O Si O O O Si O O Si O O Si O O O O O O O O O O Si O Si O Si O O Si O Si O O O O Si O Si O O Si O O Si Si Si O O Si O O O O O Si Si O Si Si O Si Si Si O O O O O O O O O O Hf Hf Hf Hf Hf O Hf O O Hf Hf O O O O O O O O Hf O O O Hf Hf O Hf O O Hf Hf O Hf O O Hf O O O O O O Hf O O Hf Hf Hf O O Hf Hf Hf O Hf O O O O O O O O O B O Sm O B Sm O O O B O B B O O O O O O B", "tags": "01000010101100001000110010110110011101110110101010101000111111100011011021212121222121112212122222112212122111122221211112211211211122221111122111111111111111111111", "positions_angstrom": [[1.927, 1.31, 7.733], [7.961, 9.191, 12.72], [3.949, 4.829, 5.961], [0.362, 1.265, 5.612], [1.901, 1.433, 6.1], [4.692, 8.739, 5.477], [6.576, 6.099, 12.365], [2.369, 4.428, 6.091], [2.341, 2.684, 13.27], [0.579, 6.617, 7.535], [0.835, 6.598, 12.395], [5.087, 5.462, 12.667], [9.398, 4.539, 7.312], [5.057, 4.369, 8.162], [8.849, 8.543, 6.157], [2.846, 0.21, 5.585], [0.675, 9.252, 12.168], [0.757, 1.27, 8.849], [10.086, 7.746, 5.436], [2.122, 8.178, 5.956], [9.31, 0.334, 11.25], [8.936, 5.594, 11.448], [7.41, 8.107, 5.524], [7.438, 3.297, 8.538], [5.375, 2.451, 9.882], [5.612, 6.641, 6.771], [4.836, 7.866, 9.556], [2.47, 7.92, 10.805], [5.364, 5.053, 6.731], [0.319, 3.988, 12.004], [3.4, 2.974, 12.097], [6.166, 9.104, 7.595], [8.04, 3.655, 7.06], [2.648, 3.719, 10.835], [0.438, 5.052, 9.663], [8.467, 8.259, 9.312], [9.86, 1.13, 8.044], [10.484, 9.782, 10.81], [4.002, 1.477, 11.731], [0.565, 2.514, 9.819], [2.357, 2.89, 5.538], [7.55, 9.444, 9.989], [7.43, 5.893, 10.994], [6.804, 4.389, 6.25], [1.07, 3.831, 10.543], [1.598, 4.3, 7.547], [4.672, 8.694, 12.063], [5.981, 8.136, 6.288], [6.617, 0.765, 11.581], [1.528, 5.65, 5.337], [5.257, 1.114, 10.758], [9.491, 1.085, 6.457], [6.066, 3.715, 9.242], [8.904, 10.156, 6.005], [3.611, 9.394, 7.783], [0.962, 7.053, 6.018], [4.715, 3.863, 12.506], [9.881, 8.451, 10.094], [7.657, 6.93, 9.767], [1.021, 0.006, 9.818], [6.542, 4.71, 10.386], [7.808, 10.185, 11.446], [4.071, 7.661, 10.957], [8.875, 8.168, 7.731], [4.966, 9.235, 8.674], [0.256, 5.11, 8.05], [4.146, 6.163, 11.548], [10.203, 5.463, 12.392], [3.306, 9.262, 6.184], [1.673, 7.976, 12.219], [4.947, 10.465, 9.689], [8.444, 2.309, 6.237], [2.543, 6.593, 23.601], [1.745, 8.279, 18.985], [2.539, 1.344, 23.604], [9.508, 9.297, 14.623], [6.041, 9.033, 23.66], [3.66, 2.892, 15.8], [4.288, 1.384, 21.65], [9.396, 0.287, 19.969], [9.542, 5.222, 22.13], [4.291, 2.637, 23.234], [0.792, 7.886, 23.232], [2.54, 4.293, 18.299], [7.79, 7.886, 23.232], [8.378, 1.826, 14.42], [6.32, 9.289, 17.614], [0.793, 3.334, 18.35], [7.79, 1.386, 21.649], [0.791, 2.636, 23.233], [0.644, 9.892, 19.282], [2.542, 9.034, 23.663], [8.809, 7.249, 13.705], [0.793, 4.107, 21.844], [0.787, 1.385, 21.648], [2.542, 3.785, 23.662], [9.54, 6.59, 23.602], [7.788, 6.636, 21.647], [4.502, 0.054, 17.753], [4.488, 4.58, 15.805], [6.039, 6.593, 23.602], [9.541, 3.782, 23.655], [9.664, 8.077, 19.577], [2.544, 10.472, 22.135], [7.853, 2.27, 16.201], [6.041, 1.344, 23.604], [6.041, 5.222, 22.131], [4.572, 4.948, 17.785], [6.545, 8.184, 19.147], [7.93, 6.954, 19.667], [4.234, 1.119, 19.523], [7.791, 9.359, 21.844], [6.041, 10.473, 22.134], [9.542, 9.03, 23.655], [6.042, 3.784, 23.659], [7.68, 1.307, 19.502], [4.289, 6.634, 21.645], [8.789, 6.06, 15.819], [3.391, 2.698, 18.878], [7.416, 0.626, 17.463], [6.429, 5.425, 20.007], [4.291, 4.107, 21.844], [4.291, 7.884, 23.232], [9.559, 5.388, 19.826], [9.603, 3.28, 16.159], [7.792, 2.637, 23.232], [0.698, 9.491, 15.724], [6.295, 4.225, 18.496], [4.291, 9.357, 21.845], [7.812, 5.887, 17.831], [9.759, 4.33, 17.909], [0.764, 6.755, 19.59], [9.543, 10.472, 22.132], [0.795, 9.358, 21.845], [2.542, 5.222, 22.132], [7.791, 4.109, 21.843], [6.114, 0.113, 19.94], [6.397, 3.68, 16.311], [0.95, 0.803, 14.795], [2.706, 9.938, 16.28], [0.644, 5.94, 17.63], [9.542, 1.34, 23.605], [0.79, 6.633, 21.647], [2.314, 5.388, 19.901], [1.487, 6.359, 16.508], [4.706, 8.567, 16.651], [3.107, 1.13, 14.72], [8.197, 3.071, 18.392], [8.763, 8.654, 13.723], [10.375, 2.553, 14.148], [5.942, 2.543, 19.433], [2.504, 5.432, 16.349], [4.823, 5.736, 14.226], [7.979, 6.732, 16.709], [9.77, 5.134, 13.943], [9.106, 6.221, 14.519], [3.874, 9.615, 16.878], [1.163, 7.466, 15.851], [4.325, 10.061, 13.956], [2.467, 0.172, 19.957], [7.527, 7.972, 16.602], [0.11, 10.142, 17.437], [2.716, 8.349, 13.41], [3.947, 9.06, 13.196]]}, "structure_after_r2SCAN": {"cell_angstrom": [10.5, 10.5, 29.0], "elements": "O O O O Si O O Si O O O Si O O Si O O Si O O O O O O O O O O Si O Si O Si O O Si O Si O O O O Si O Si O O Si O O Si Si Si O O Si O O O O O Si Si O Si Si O Si Si Si O O O O O O O O O O Hf Hf Hf Hf Hf O Hf O O Hf Hf O O O O O O O O Hf O O O Hf Hf O Hf O O Hf Hf O Hf O O Hf O O O O O O Hf O O Hf Hf Hf O O Hf Hf Hf O Hf O O O O O O O O O B O Sm O B Sm O O O B O B B O O O O O O B", "tags": "01000010101100001000110010110110011101110110101010101000111111100011011021212121222121112212122222112212122111122221211112211211211122221111122111111111111111111111", "positions_angstrom": [[1.927, 1.31, 7.733], [7.92, 9.284, 12.724], [3.949, 4.829, 5.961], [0.362, 1.265, 5.612], [1.901, 1.433, 6.1], [4.692, 8.739, 5.477], [6.534, 6.132, 12.366], [2.369, 4.428, 6.091], [2.332, 2.721, 13.275], [0.579, 6.617, 7.535], [0.836, 6.666, 12.432], [5.038, 5.517, 12.692], [9.398, 4.539, 7.312], [5.057, 4.369, 8.162], [8.849, 8.543, 6.157], [2.846, 0.21, 5.585], [0.624, 9.304, 12.187], [0.757, 1.27, 8.849], [10.086, 7.746, 5.436], [2.122, 8.178, 5.956], [9.282, 0.367, 11.206], [8.918, 5.677, 11.494], [7.41, 8.107, 5.524], [7.438, 3.297, 8.538], [5.356, 2.474, 9.858], [5.612, 6.641, 6.771], [4.824, 7.898, 9.594], [2.455, 8.021, 10.843], [5.364, 5.053, 6.731], [0.282, 4.067, 12.031], [3.384, 3.007, 12.104], [6.166, 9.104, 7.595], [8.04, 3.655, 7.06], [2.617, 3.762, 10.851], [0.413, 5.05, 9.66], [8.454, 8.265, 9.313], [9.86, 1.13, 8.044], [10.458, 9.802, 10.808], [3.985, 1.517, 11.71], [0.574, 2.512, 9.84], [2.357, 2.89, 5.538], [7.53, 9.451, 9.977], [7.409, 5.922, 11.012], [6.804, 4.389, 6.25], [1.036, 3.848, 10.574], [1.598, 4.3, 7.547], [4.654, 8.777, 12.102], [5.981, 8.136, 6.288], [6.599, 0.811, 11.544], [1.528, 5.65, 5.337], [5.229, 1.144, 10.736], [9.491, 1.085, 6.457], [6.073, 3.731, 9.247], [8.904, 10.156, 6.005], [3.611, 9.394, 7.783], [0.962, 7.053, 6.018], [4.69, 3.92, 12.496], [9.862, 8.464, 10.1], [7.642, 6.935, 9.759], [1.01, 0.0, 9.811], [6.566, 4.71, 10.398], [7.781, 10.225, 11.42], [4.05, 7.739, 11.0], [8.875, 8.168, 7.731], [4.966, 9.235, 8.674], [0.256, 5.11, 8.05], [4.102, 6.237, 11.581], [10.185, 5.551, 12.439], [3.306, 9.262, 6.184], [1.657, 8.058, 12.259], [4.94, 10.489, 9.664], [8.444, 2.309, 6.237], [2.391, 6.777, 23.696], [1.606, 8.432, 19.067], [2.387, 1.528, 23.699], [9.393, 9.437, 14.674], [5.889, 9.217, 23.755], [3.49, 3.143, 15.922], [4.136, 1.567, 21.745], [9.241, 0.458, 20.06], [9.39, 5.406, 22.225], [4.139, 2.82, 23.329], [0.64, 8.069, 23.327], [2.417, 4.454, 18.38], [7.638, 8.07, 23.326], [8.168, 1.944, 14.542], [6.186, 9.429, 17.7], [0.665, 3.493, 18.384], [7.638, 1.57, 21.744], [0.639, 2.819, 23.328], [0.487, 10.032, 19.404], [2.39, 9.217, 23.758], [8.783, 7.371, 13.727], [0.641, 4.291, 21.939], [0.635, 1.568, 21.743], [2.389, 3.968, 23.756], [9.388, 6.774, 23.697], [7.636, 6.819, 21.742], [4.352, 0.207, 17.798], [4.361, 4.799, 15.908], [5.887, 6.776, 23.697], [9.389, 3.965, 23.75], [9.544, 8.241, 19.703], [2.391, 10.656, 22.23], [7.673, 2.433, 16.317], [5.889, 1.527, 23.699], [5.889, 5.406, 22.226], [4.432, 5.129, 17.894], [6.477, 8.376, 19.238], [7.816, 7.103, 19.76], [4.081, 1.269, 19.612], [7.639, 9.542, 21.939], [5.889, 10.656, 22.229], [9.39, 9.214, 23.75], [5.89, 3.968, 23.754], [7.522, 1.466, 19.605], [4.137, 6.817, 21.74], [8.634, 6.19, 15.84], [3.252, 2.852, 18.956], [7.251, 0.783, 17.56], [6.304, 5.6, 20.089], [4.139, 4.29, 21.939], [4.139, 8.068, 23.327], [9.42, 5.546, 19.911], [9.418, 3.433, 16.254], [7.639, 2.82, 23.327], [0.55, 9.623, 15.848], [6.144, 4.384, 18.604], [4.139, 9.54, 21.94], [7.705, 6.057, 17.894], [9.615, 4.479, 18.009], [0.636, 6.907, 19.681], [9.391, 10.655, 22.227], [0.643, 9.542, 21.94], [2.389, 5.405, 22.226], [7.638, 4.292, 21.938], [5.957, 0.278, 20.028], [6.236, 3.854, 16.41], [0.86, 0.908, 14.897], [2.551, 9.968, 16.396], [0.483, 6.11, 17.706], [9.389, 1.523, 23.7], [0.638, 6.816, 21.742], [2.166, 5.529, 19.991], [1.318, 6.515, 16.588], [4.532, 8.611, 16.873], [3.075, 1.237, 14.874], [8.047, 3.23, 18.504], [8.7, 8.771, 13.754], [10.215, 2.662, 14.232], [5.78, 2.706, 19.53], [2.367, 5.63, 16.439], [4.756, 5.819, 14.237], [7.845, 6.876, 16.753], [9.728, 5.264, 13.995], [9.034, 6.349, 14.562], [3.718, 9.682, 17.023], [0.958, 7.593, 15.893], [4.33, 10.104, 14.054], [2.318, 0.332, 20.045], [7.368, 8.111, 16.642], [-0.051, 10.279, 17.546], [2.697, 8.439, 13.442], [3.941, 9.136, 13.254]]}, "notes_on_the_results": {"known_limit": "Where our DFT code holds a lanthanide's 4f shell in the core, it uses pslibrary's PAW files with an added f projector. That projector was set by agreement with VASP, so a repeat in VASP isn't wholly independent. "}, "run_times": ["melt and quench of 2 cells with the learned potential PET-MAD, 64 runs (164 atoms): 2,184 to 7,458 s each on 4 vCPUs (AMD EPYC, Intel Xeon).", "r²SCAN relaxation in our DFT code, 128 runs (164 atoms): 127 to 865 s each on 16 vCPUs (AMD EPYC, Intel Xeon).", "HSE06 single point in our DFT code, 4 runs (164 atoms): 640 to 742 s each on 16 vCPUs (AMD EPYC, Intel Xeon)."]}